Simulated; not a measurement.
{"formula": "CeAu2Br6", "space_group": "C2/c", "property": "relaxed structure and formation energy", "method": {"name": "r²SCAN+rVV10", "program": "our DFT code", "known_error": "On crystals of molecules or chains in our tests, it missed measured formation enthalpies by 0.07 eV per atom and volumes by 3% on average. Its competing phases and elements may have used any of our builds. Put on one zero, their energies agreed within 0.13 meV per atom in nine of ten, but about one magnetic run in fifty ended in another state."}, "notes": ["The values with spin–orbit coupling rest on a further run, with no atom moved. All the others leave it out. In our tests on six compounds, our DFT code and VASP differed by 0.01 eV per atom on average in the coupling's effect on the formation energy.", "The hull is built from a list of measured and predicted phases of these elements, in the same method. Most of those were relaxed by a learned potential and then loosely by DFT, which in a few left the potential's cell as it was.", "In our tests the cohesive energies of 22 transition metals missed by 0.4 eV per atom on average, and a compound carries its elements' errors in proportion.", "A label such as Br1 counts that element's sites, in the structure's order.", "The formation energy is relative to fcc Ce, fcc Au and solid Br₂.", "Our list of phases has no other structure of this formula, so none was compared.", "r²SCAN leaves the 4f electron of trivalent Ce at the Fermi level, which can make an insulator a metal. A partly filled 4f shell has several states in r²SCAN, and a calculation can end in one that is up to 0.1 eV per atom above the lowest.", "Its two gaps alone don't show whether spin–orbit coupling has inverted the bands."], "caution": "Some of these results are doubtful; see the notes after them.", "values": {"formation_energy_eV_per_atom": -0.96, "energy_above_hull_meV_per_atom": 87, "cohesive_energy_eV_per_atom": 3.28, "band_gap_eV": 0.21, "gap_is_direct": true, "least_direct_gap_eV": 0.21, "density_g_per_cm3": 5.93, "volume_Å3_per_atom": 31.56, "magnetic_order": "none", "formation_energy_with_spin_orbit_eV_per_atom": -0.947, "band_gap_with_spin_orbit_eV": 0.13, "least_direct_gap_with_spin_orbit_eV": 0.13, "dimensions_of_bonding": 1, "is_polar": false, "nearest_neighbours_Å": {"Au–Br": 2.43, "Ce–Br": 2.67}, "neighbours": {"Ce": "6 Br (2 at 2.67, 2 at 2.85 and 2 at 2.93 Å) [CeBr₆ octahedron, angles 82 to 102°]", "Au": "2 Br at 2.43 Å (173° apart) and 1 Au at 2.96 Å [1 more Br at 3.51 Å]", "Br1": "2 Ce at 2.85 and 2.93 Å (98° apart)", "Br2": "2 Au at 2.43 Å (91° apart)", "Br3": "1 Ce at 2.67 Å"}, "lowest_mixture_of_other_formulas": [{"formula": "AuBr3", "space_group": "P2_1/c", "share_of_atoms": 0.444, "formation_energy_eV_per_atom": -0.172, "structure_is_from": "the Materials Project"}, {"formula": "CeBr3", "space_group": "P6_3/m", "share_of_atoms": 0.444, "formation_energy_eV_per_atom": -2.185, "structure_is_from": "the Materials Project"}, {"formula": "Au", "share_of_atoms": 0.111}], "energy_above_that_mixture_meV_per_atom": 87}, "structure": {"cell": {"a": 13.064, "b": 12.784, "c": 6.911, "beta": 100.18}, "sites": [["Ce", "4e", 0, 0.105, 0.25], ["Au", "8f", 0.1127, 0.4978, 0.3298], ["Br", "8f", 0.1231, 0.0664, 0.6274], ["Br", "8f", 0.1246, 0.367, 0.5879], ["Br", "8f", 0.1286, 0.2369, 0.1123]], "relaxed_in": "r²SCAN+rVV10", "before_relaxation": {"source": "a calculated one from the Alexandria database", "space_group": "C2/c", "cell": {"a": 14.172, "b": 14.802, "c": 7.133, "beta": 98.92}, "sites": [["Ce", "4e", 0, 0.0877, 0.25], ["Au", "8f", 0.1077, 0.4992, 0.2941], ["Br", "8f", 0.112, 0.06, 0.6155], ["Br", "8f", 0.1161, 0.3865, 0.5485], ["Br", "8f", 0.1211, 0.2071, 0.1366]]}}, "notes_on_the_results": {"notes": ["DFT reaches this structure both by itself and after a learned potential has taken the relaxation's first steps. No distortion of lower symmetry was looked for, except any that an order of spins or orbitals brings, so the crystal may be unstable against one.", "With a gap as narrow as this crystal's, r²SCAN+rVV10 can put the wrong valley lowest, as it does in Ge.", "The crystal's relaxation moved far from the starting structure.", "Through its 6 Br, Ce shares edges with 2 Ce. That count leaves out Au.", "The strongest bonds, judged by their lengths, form chains, and the shortest contact between those is Au–Br at 3.51 Å.", "No lower state came from starting with parallel or opposed spins.", "The band gap is direct, at the zone-boundary point k = (1, 0, 0). Here k is in the reciprocal axes of the conventional cell.", "In r²SCAN+rVV10, a gap as narrow as this crystal's is often half the real one, or less.", "Its Ce comes out tetravalent, with no moment, which is doubtful in a compound without N, O, F or Cl: in our tests Ce was trivalent in all 30 such compounds that had a gap and a measured structure, though most of their formulas ask for that. So the real crystal, if it exists, may have moments on Ce, and then a narrower gap or none, whatever the method's usual error."]}, "run_times": {"relaxation_and_ground_state": ["The learned potential PET-MAD, first guess at the structure, which DFT may not use (18 atoms): 12 s on 4 vCPUs (Intel Xeon).", "Our DFT code, r²SCAN+rVV10 single point, 15 runs: from 7 s (18 atoms, 40 k-points, light settings) to 84 s (36 atoms, 24 k-points, spin-polarised, light settings) on 16 vCPUs, summing to 7.2 min.", "Our DFT code, r²SCAN+rVV10 single point (18 atoms, 24 k-points): 24 s on 4 vCPUs (Intel Xeon).", "Our DFT code, r²SCAN+rVV10 relaxation, 5 runs (18 atoms): from 8 s (24 k-points, 2 steps) to 31 s (75 k-points, 2 steps) on 16 vCPUs, summing to 1.7 min.", "Our DFT code, r²SCAN+rVV10 single point with band energies, 2 runs (18 atoms, 40 k-points): 22 s (bands at 15 k-points) and 26 s (bands at 88 k-points) on 16 vCPUs (Intel Xeon).", "Our DFT code, r²SCAN+rVV10+SOC single point with band energies, 2 runs (18 atoms, 24 k-points): 21 s (bands at 9 k-points) and 33 s (with a search for the band edges over many further k-points) on 16 vCPUs (Intel Xeon).", "Together these used 2.9 vCPU-hours."]}}